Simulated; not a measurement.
{"formula": "HfRuC", "space_group": "P-62m", "property": "relaxed structure and formation energy", "method": {"name": "r²SCAN", "program": "dft", "known_error": "On alloys and other crystals with few anions or none in our tests, it missed measured formation enthalpies by 0.05 eV per atom and volumes by 1.5% on average. Its competing phases and elements may have used any of our builds. Put on one zero, their energies agreed within 0.13 meV per atom in nine of ten, but about one magnetic run in fifty ended in another state."}, "notes": ["A learned potential took the relaxation's first steps, and DFT finished it. No distortion of lower symmetry was looked for, except any that an order of spins or orbitals brings, so the crystal may be unstable against one.", "The values with spin–orbit coupling rest on a further run, with no atom moved. All the others leave it out.", "The hull is built from a list of measured and predicted phases of these elements, in the same method. Most of those were relaxed by a learned potential and then loosely by DFT, which in a few left the potential's cell as it was.", "In our tests the cohesive energies of 22 transition metals missed by 0.4 eV per atom on average, and a compound carries its elements' errors in proportion.", "The states at the Fermi level are averaged over about 0.1 eV.", "A label such as C1 counts that element's sites, in the structure's order.", "Our list of phases has no other structure of this formula, so none was compared."], "caution": "Some of these results are doubtful; see the notes after them.", "values": {"formation_energy_eV_per_atom": -0.338, "energy_above_hull_meV_per_atom": 385, "cohesive_energy_eV_per_atom": 7.1, "band_gap_eV": 0.0, "states_at_fermi_level_per_eV_per_atom": 0.43, "unenhanced_sommerfeld_coefficient_mJ_per_K2_per_mol_of_atoms": 1.01, "density_g_per_cm3": 13.04, "volume_Å3_per_atom": 12.38, "magnetic_order": "none", "list_of_orders": [{"order": "parallel spins", "energy_meV_per_magnetic_atom": -3.4}, {"order": "no moments", "energy_meV_per_magnetic_atom": 0}], "formation_energy_with_spin_orbit_eV_per_atom": -0.338, "band_gap_with_spin_orbit_eV": 0.0, "states_at_fermi_level_with_spin_orbit_per_eV_per_atom": 0.43, "dimensions_of_bonding": 3, "is_polar": false, "nearest_neighbours_Å": {"Ru–C": 2.22, "Hf–C": 2.5}, "neighbours": {"Hf": "5 C (4 at 2.50 and 1 at 2.59 Å), 6 Ru (2 at 2.72 and 4 at 2.78 Å) and 6 Hf (2 at 3.27 and 4 at 3.28 Å)", "Ru": "4 C (2 at 2.22 and 2 at 2.44 Å), 2 Ru at 2.61 Å and 6 Hf (2 at 2.72 and 4 at 2.78 Å) [RuC₄ tetrahedron, angles 95 to 117°]", "C1": "6 Ru at 2.22 Å and 3 Hf at 2.59 Å [CRu₆Hf₃ tricapped trigonal prism]", "C2": "3 Ru at 2.44 Å and 6 Hf at 2.50 Å"}, "lowest_mixture_of_other_formulas": [{"formula": "HfC", "space_group": "Fm-3m", "share_of_atoms": 0.667, "formation_energy_eV_per_atom": -1.086, "structure_is_from": "the Materials Project"}, {"formula": "Ru", "share_of_atoms": 0.333}], "energy_above_that_mixture_meV_per_atom": 385}, "structure": {"cell": {"a": 6.274, "c": 3.268}, "sites": [["Hf", "3f", 0.4132, 0, 0], ["Ru", "3g", 0.7603, 0, 0.5], ["C", "1a", 0, 0, 0], ["C", "2d", "1/3", "2/3", 0.5]], "relaxed_in": "r²SCAN", "before_relaxation": {"source": "a guess, made by putting other elements into a known structure and scaling its cell", "space_group": "P-62m", "cell": {"a": 5.923, "c": 3.298}, "sites": [["Hf", "3f", 0.4159, 0, 0], ["Ru", "3g", 0.7537, 0, 0.5], ["C", "1a", 0, 0, 0], ["C", "2d", "1/3", "2/3", 0.5]]}}, "notes_on_the_results": {"notes": ["Through its 5 C, Hf shares edges with 6 Hf and 6 Ru, and corners with 10 Hf (Hf–C–Hf 120 to 136°) and 6 Ru. Through its 4 C, Ru shares edges with 6 Hf and 2 Ru, and corners with 6 Hf and 10 Ru (Ru–C–Ru 95 to 140°).", "The formation energy is relative to hcp Hf, hcp Ru and graphite.", "This is the lowest state found from eight collinear starts. The list's distances and energies, per Ru, are from rougher runs with fewer k-points, on the structure relaxed from parallel spins. With the two compared states relaxed and with the full k-points, the lowest of them loses its moments."]}, "run_times": {"relaxation_and_ground_state": ["The learned potential PET-MAD, first guess at the structure, which DFT may not use (9 atoms): 11 s on 4 vCPUs (AMD EPYC).", "r²SCAN single point, 11 runs: from 12 s (9 atoms, 112 k-points, spin-polarised) to 51 s (18 atoms, 6×6×6 k-mesh, spin-polarised, light settings) on 4 vCPUs (AMD EPYC), summing to 4.7 min.", "r²SCAN single point, 3 runs (18 atoms, spin-polarised, light settings): from 22 s (216 k-points) to 28 s (198 k-points) on 16 vCPUs (AMD EPYC), summing to 75 s.", "r²SCAN relaxation, 5 runs (9 atoms): from 13 s (960 k-points, 5 steps) to 20 s (432 k-points, spin-polarised, 7 steps) on 16 vCPUs (AMD EPYC), summing to 82 s.", "r²SCAN single point with band energies (9 atoms, 588 k-points, bands at 196 k-points): 13 s on 16 vCPUs (AMD EPYC).", "r²SCAN single point with density of states (9 atoms, 225 k-points, 1,800-point k-mesh for the density of states): 22 s on 4 vCPUs (AMD EPYC).", "r²SCAN+SOC single point with density of states (9 atoms, 225 k-points, 1,800-point k-mesh for the density of states): 25 s on 16 vCPUs (AMD EPYC).", "Together these used 73 vCPU-minutes."]}}